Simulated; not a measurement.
{"material": "amorphous SiO₂/largely crystalline HfO₂ with an oxide layer of 50% Na and 50% Tc, at 10.9×10¹⁴ cations/cm²", "family": "thinner and thicker dipole layers between amorphous silica and largely crystalline hafnia", "design": {"dopant": "Na", "codopant": "Tc", "share": 50, "cations": 12}, "added_cations_1e14_per_cm2": {"Na": 5.44, "Tc": 5.44}, "method": "Learned potentials made this structure. NEP89 quenched the two films, and PET-MAD relaxed them, and then, with every mass set to 25 u, melted the middle of the stack at 5000 K, held it at 3200 K for 4.5 ps, cooled it to 1400 K in 9 ps and then to 100 K, and relaxed it. r²SCAN at 500 eV (PAW, Γ point, dipole correction) then relaxed it for up to 12 steps, towards 0.12 eV/Å. Atoms tagged 0 stayed where the potentials put them, and those tagged 2 moved as one body. The undoped stacks' and crystalline oxides' values were calculated beforehand in the DFT code, with the same PAW files. A threshold shift is the vacuum step of a blank, which is the same stack with a layer of HfO₂, less this stack's. In trials with Tc alone, at eight cations a cell, no chain of bonds joined the silica to the hafnia in 8 of 11 cells. The shift of such a cell is that of two separate faces with the oxide between them, and not of a bonded gate stack. The blank's layer has as many cations as this one. What HSE06 adds to the blank is taken from a blank with eight. No cell was tested for whether bonds still join the silica to the hafnia.", "check_against_measurements": "At this dose the method failed its check. With La, Al and Y, mean shifts from the blank were 0.37 V off, where predicting no shift gives 0.29, though the three came out in the measured order. From the stack with no layer, which wasn't the check's zero, they were 0.20 V off. The measured values were interpolated or scaled from other doses, and the other elements and quantities are unchecked at this one. No measured shift was compared for Na. No measured shift was compared for Tc.", "limits": "There is no silicon channel, gate metal or fixed charge, and the layer was put at the interface by hand. The potentials have no explicit long-range electrostatics. PET-MAD's energies favour large dipoles more than r²SCAN's do, so it probably exaggerates differences between layers. The slab's free faces can set its gap. The melt's height is fixed by an assumed volume for each oxide, which the added thickness mostly repeats.", "note": "This is one small glass. Its step scatters from glass to glass by 0.6 to 1.2 V, depending on the layer, so only the mean of many is a prediction. A state's shares are as the DFT code divides it among the atoms, and another division would give other shares.", "zero_of_the_shifts": "The blank only adds HfO₂ to HfO₂, which should shift nothing, yet its vacuum step lies 0.41 ± 0.05 V from that of the stack with no layer, for an unknown cause. So the zero of these shifts is unsure by about that much, and those from the blank were mostly more negative than the measured ones.", "left_out_of_the_mean_because": "the gap was under 0.2 eV", "r2SCAN": {"vacuum_step_hafnia_less_silica_eV": -1.622, "slab_gap_eV": 0.024, "highest_filled_state_shares": {"Si": 0.04, "O": 0.96, "Hf": 0.0, "Tc": 0.0, "Na": 0.0}, "lowest_empty_state_shares": {"Si": 0.0, "O": 0.44, "Hf": 0.04, "Tc": 0.52, "Na": 0.0}, "threshold_shift_V": -0.454, "largest_force_left_eV_per_angstrom": 0.09, "dopants": {"Na": {"effective_coordination_number": 4.68, "oxygen_bond_angstrom": 2.405, "share_of_its_oxygens_on_Si": 0.32, "share_of_its_oxygens_on_Hf": 0.36}, "Tc": {"effective_coordination_number": 4.0, "oxygen_bond_angstrom": 1.724, "share_of_its_oxygens_on_Si": 0.04, "share_of_its_oxygens_on_Hf": 0.36}}, "Si_O_Si_bridges": 45, "oxygens_on_one_Si": 6, "O_O_bonds": 0}, "structure_from_the_learned_potentials": {"cell_angstrom": [10.5, 10.5, 32.0], "elements": "Si Si Si O O Si O Si O O O O O Si O Si O Si O O O Si O O Si O O O O O Si Si Si O Si Si O Si O O O O Si O Si O O O O O Si Si O O O Si Si O O O Si O O Si O O O O O O O O Hf O O O Hf O O O O O O O O O O O Hf Hf O O O O Hf O Hf Hf Hf Hf Hf O O O O Hf O Hf O Hf Hf O O O O Hf O O Hf O Hf Hf Hf O O Hf Hf O Hf Hf O O O O Hf O O O O O O O O O O Tc Na Tc O Tc O Na Tc O O O O O O O O O O Tc Na O O Na O Na O O O O O O O Na O Tc", "tags": "100000100111101010100010000011111100110000011010001111111110111101101000122212212212222111111221112121211212122211211122211221112212212111221221111111111111111111111111111111111111", "positions_angstrom": [[4.722, 7.819, 11.261], [4.351, 6.326, 8.75], [2.448, 8.462, 7.901], [2.838, 4.144, 6.061], [7.627, 9.33, 5.204], [5.653, 1.527, 7.651], [5.197, 0.767, 8.978], [7.677, 0.293, 5.898], [6.146, 0.677, 6.331], [1.025, 7.57, 11.758], [8.822, 5.96, 12.285], [4.761, 9.027, 10.234], [5.998, 8.289, 12.203], [7.079, 5.138, 6.004], [5.014, 0.313, 12.497], [1.261, 4.443, 6.311], [1.932, 6.026, 9.975], [0.442, 7.311, 6.252], [2.158, 0.655, 12.914], [1.574, 8.473, 6.518], [0.241, 3.421, 5.51], [9.214, 2.897, 5.826], [7.612, 6.182, 9.944], [8.537, 1.519, 5.167], [8.112, 7.9, 5.834], [5.745, 7.101, 8.592], [7.882, 7.853, 7.454], [10.353, 6.924, 7.703], [1.741, 3.542, 10.355], [9.896, 1.314, 12.207], [0.402, 8.364, 10.426], [9.153, 0.404, 11.062], [9.033, 6.134, 10.722], [10.016, 4.899, 10.187], [7.291, 6.694, 8.444], [4.309, 4.074, 6.74], [7.147, 9.837, 13.921], [6.424, 9.905, 12.487], [3.362, 9.729, 8.249], [4.557, 2.524, 7.052], [8.149, 4.062, 5.442], [8.451, 0.153, 7.316], [8.473, 1.536, 8.184], [10.283, 9.778, 10.888], [4.088, 10.287, 9.524], [7.405, 5.312, 7.595], [1.505, 8.559, 9.276], [3.285, 7.091, 7.816], [7.002, 2.208, 8.254], [9.685, 7.836, 5.399], [8.012, 9.702, 15.296], [2.282, 3.624, 11.887], [9.589, 7.526, 10.135], [3.418, 7.624, 12.188], [1.11, 3.057, 12.87], [0.742, 1.482, 13.169], [3.544, 1.018, 12.098], [9.004, 1.261, 9.702], [3.591, 2.661, 12.113], [4.376, 4.826, 8.174], [2.312, 6.57, 11.509], [4.398, 6.409, 10.426], [2.455, 5.182, 12.35], [0.995, 4.749, 9.497], [0.984, 4.418, 7.931], [3.174, 0.542, 10.598], [6.847, 8.965, 16.284], [9.368, 2.627, 7.424], [0.28, 1.328, 14.665], [7.318, 6.586, 5.269], [1.026, 5.926, 5.673], [5.529, 4.662, 5.814], [1.218, 9.576, 22.762], [3.696, 6.342, 25.01], [6.184, 1.095, 26.769], [3.697, 9.841, 25.012], [10.467, 0.25, 16.309], [6.226, 6.342, 24.813], [0.979, 6.338, 24.834], [6.608, 5.985, 18.573], [6.183, 4.593, 26.767], [3.384, 1.088, 26.83], [8.245, 0.535, 16.176], [8.624, 8.089, 26.833], [0.938, 4.588, 26.79], [6.184, 8.098, 26.763], [8.953, 2.835, 25.018], [9.473, 9.065, 15.174], [0.314, 0.925, 19.404], [8.542, 6.046, 22.702], [1.999, 0.176, 16.373], [0.278, 2.227, 20.972], [9.683, 4.231, 19.33], [6.226, 9.848, 24.809], [2.235, 6.339, 26.413], [0.265, 9.888, 21.049], [3.925, 7.991, 21.035], [1.303, 2.397, 22.64], [10.071, 1.086, 25.313], [8.965, 0.338, 21.674], [7.476, 9.84, 26.397], [7.208, 6.662, 21.215], [0.98, 9.84, 24.832], [7.062, 3.588, 16.696], [0.593, 6.254, 18.199], [2.235, 2.837, 26.413], [10.299, 7.97, 23.269], [10.068, 4.586, 25.315], [2.258, 7.861, 22.287], [7.476, 6.339, 26.4], [2.235, 9.839, 26.414], [8.953, 9.837, 25.016], [2.754, 2.696, 20.891], [4.876, 4.446, 23.183], [6.228, 2.838, 24.81], [3.767, 4.44, 21.569], [2.325, 0.725, 22.652], [10.261, 0.951, 23.211], [7.476, 2.836, 26.399], [3.384, 8.089, 26.829], [4.815, 4.591, 25.294], [6.288, 2.959, 22.724], [1.008, 6.16, 22.597], [0.98, 2.833, 24.831], [3.699, 2.84, 25.014], [2.41, 9.363, 17.818], [6.063, 10.116, 22.677], [0.424, 9.66, 18.136], [4.814, 8.093, 25.291], [4.816, 1.091, 25.293], [2.162, 4.377, 22.826], [0.939, 8.09, 26.79], [8.622, 4.586, 26.831], [4.837, 0.247, 20.786], [10.069, 8.089, 25.315], [4.34, 6.144, 20.838], [7.407, 1.36, 22.323], [2.496, 0.617, 19.327], [0.94, 1.09, 26.79], [8.626, 1.085, 26.832], [8.882, 0.768, 19.774], [8.954, 6.338, 25.021], [3.382, 4.59, 26.828], [7.626, 4.382, 22.522], [7.77, 9.313, 22.009], [3.917, 1.564, 20.058], [8.227, 2.389, 18.21], [0.744, 4.873, 19.176], [5.969, 4.367, 14.202], [5.985, 10.441, 17.017], [8.163, 5.718, 15.17], [6.809, 6.481, 13.375], [6.948, 7.26, 19.608], [5.162, 2.985, 21.012], [4.852, 6.49, 15.623], [5.604, 8.383, 19.699], [4.482, 2.189, 18.612], [9.938, 6.367, 21.321], [4.487, 9.709, 17.523], [8.407, 3.086, 14.271], [2.698, 8.451, 19.583], [5.046, 1.236, 23.267], [4.891, 8.525, 22.792], [7.396, 4.169, 15.122], [9.394, 3.708, 12.295], [7.618, 10.427, 11.489], [8.322, 8.045, 19.011], [0.027, 8.022, 19.735], [2.548, 4.918, 15.726], [2.294, 2.515, 16.404], [10.43, 1.732, 17.63], [10.093, 4.815, 23.274], [5.52, 1.119, 15.917], [1.679, 3.729, 18.334], [2.49, 7.708, 16.586], [1.725, 5.355, 20.614], [6.643, 0.605, 18.407], [9.958, 7.109, 13.939], [3.814, 5.677, 18.035], [3.422, 6.182, 16.476]]}, "structure_after_r2SCAN": {"cell_angstrom": [10.5, 10.5, 32.0], "elements": "Si Si Si O O Si O Si O O O O O Si O Si O Si O O O Si O O Si O O O O O Si Si Si O Si Si O Si O O O O Si O Si O O O O O Si Si O O O Si Si O O O Si O O Si O O O O O O O O Hf O O O Hf O O O O O O O O O O O Hf Hf O O O O Hf O Hf Hf Hf Hf Hf O O O O Hf O Hf O Hf Hf O O O O Hf O O Hf O Hf Hf Hf O O Hf Hf O Hf Hf O O O O Hf O O O O O O O O O O Tc Na Tc O Tc O Na Tc O O O O O O O O O O Tc Na O O Na O Na O O O O O O O Na O Tc", "tags": "100000100111101010100010000011111100110000011010001111111110111101101000122212212212222111111221112121211212122211211122211221112212212111221221111111111111111111111111111111111111", "positions_angstrom": [[4.647, 7.782, 11.264], [4.351, 6.326, 8.75], [2.448, 8.462, 7.901], [2.838, 4.144, 6.061], [7.627, 9.33, 5.204], [5.653, 1.527, 7.651], [5.224, 0.729, 8.971], [7.677, 0.293, 5.898], [6.146, 0.677, 6.331], [0.962, 7.581, 11.772], [8.802, 5.877, 12.265], [4.629, 9.029, 10.286], [5.93, 8.26, 12.195], [7.079, 5.138, 6.004], [4.933, 0.32, 12.396], [1.261, 4.443, 6.311], [1.895, 6.001, 10.015], [0.442, 7.311, 6.252], [2.104, 0.594, 12.853], [1.574, 8.473, 6.518], [0.241, 3.421, 5.51], [9.214, 2.897, 5.826], [7.588, 6.179, 9.947], [8.537, 1.519, 5.167], [8.112, 7.9, 5.834], [5.745, 7.101, 8.592], [7.882, 7.853, 7.454], [10.353, 6.924, 7.703], [1.659, 3.516, 10.389], [9.795, 1.194, 12.294], [0.379, 8.354, 10.407], [9.102, 0.362, 11.054], [9.011, 6.107, 10.709], [9.971, 4.878, 10.141], [7.291, 6.694, 8.444], [4.309, 4.074, 6.74], [6.934, 9.962, 13.884], [6.321, 9.895, 12.41], [3.362, 9.729, 8.249], [4.557, 2.524, 7.052], [8.149, 4.062, 5.442], [8.451, 0.153, 7.316], [8.473, 1.536, 8.184], [10.256, 9.779, 10.814], [4.06, 10.31, 9.52], [7.405, 5.312, 7.595], [1.517, 8.535, 9.29], [3.285, 7.091, 7.816], [7.002, 2.208, 8.254], [9.685, 7.836, 5.399], [7.775, 9.598, 15.211], [2.16, 3.584, 11.937], [9.572, 7.501, 10.133], [3.363, 7.532, 12.204], [1.002, 2.954, 12.892], [0.678, 1.374, 13.212], [3.466, 1.03, 12.044], [8.97, 1.282, 9.725], [3.502, 2.668, 12.147], [4.376, 4.826, 8.174], [2.203, 6.535, 11.559], [4.408, 6.382, 10.416], [2.29, 5.146, 12.413], [0.967, 4.732, 9.502], [0.984, 4.418, 7.931], [3.123, 0.638, 10.515], [6.588, 8.658, 16.021], [9.368, 2.627, 7.424], [0.351, 1.069, 14.731], [7.318, 6.586, 5.269], [1.026, 5.926, 5.673], [5.529, 4.662, 5.814], [0.389, 8.644, 22.784], [2.922, 5.369, 25.048], [5.41, 0.122, 26.807], [2.922, 8.868, 25.049], [10.266, -0.152, 16.229], [5.452, 5.369, 24.85], [0.205, 5.365, 24.871], [6.054, 5.209, 18.634], [5.409, 3.62, 26.804], [2.61, 0.115, 26.868], [8.114, 0.33, 16.154], [7.849, 7.116, 26.87], [0.164, 3.615, 26.827], [5.409, 7.125, 26.8], [8.179, 1.862, 25.056], [9.197, 8.877, 15.006], [-0.297, 0.027, 19.409], [7.807, 5.1, 22.756], [1.744, -0.541, 16.482], [-0.578, 1.225, 21.063], [9.367, 3.35, 19.172], [5.451, 8.876, 24.846], [1.461, 5.366, 26.45], [-0.479, 8.957, 21.032], [3.158, 7.014, 21.067], [0.511, 1.439, 22.681], [9.297, 0.113, 25.35], [8.232, -0.453, 21.552], [6.702, 8.867, 26.435], [6.508, 5.815, 21.299], [0.206, 8.867, 24.87], [7.322, 3.477, 16.683], [0.014, 5.629, 18.166], [1.461, 1.864, 26.45], [9.517, 6.986, 23.302], [9.294, 3.613, 25.353], [1.475, 6.94, 22.285], [6.702, 5.366, 26.437], [1.461, 8.866, 26.451], [8.178, 8.864, 25.054], [1.95, 1.758, 20.844], [4.049, 3.459, 23.212], [5.454, 1.865, 24.848], [2.988, 3.487, 21.576], [1.535, -0.226, 22.682], [9.473, -0.039, 23.237], [6.702, 1.863, 26.436], [2.609, 7.116, 26.867], [4.04, 3.618, 25.331], [5.507, 2.024, 22.775], [0.243, 5.225, 22.614], [0.206, 1.86, 24.868], [2.925, 1.867, 25.052], [1.785, 8.44, 17.762], [5.362, 9.189, 22.687], [-0.138, 8.904, 17.965], [4.039, 7.12, 25.329], [4.042, 0.118, 25.33], [1.35, 3.423, 22.784], [0.165, 7.117, 26.828], [7.848, 3.613, 26.868], [4.188, -0.637, 20.785], [9.295, 7.116, 25.352], [3.646, 5.185, 20.891], [6.631, 0.493, 22.209], [1.881, -0.375, 19.384], [0.166, 0.118, 26.827], [7.852, 0.112, 26.869], [8.249, -0.119, 19.603], [8.179, 5.365, 25.058], [2.608, 3.617, 26.865], [6.814, 3.475, 22.594], [7.077, 8.48, 21.959], [3.237, 0.66, 20.069], [7.827, 1.659, 18.004], [0.321, 4.183, 19.01], [6.407, 4.074, 14.075], [5.304, 9.579, 16.915], [8.154, 5.823, 15.292], [6.748, 6.28, 13.243], [6.289, 6.468, 19.708], [4.382, 2.045, 21.019], [4.396, 6.124, 15.222], [4.878, 7.495, 19.797], [3.772, 1.227, 18.575], [9.204, 5.392, 21.346], [4.019, 8.527, 17.388], [9.042, 3.313, 14.474], [2.058, 7.52, 19.511], [4.31, 0.278, 23.299], [4.163, 7.618, 22.742], [7.727, 4.153, 15.169], [9.319, 3.6, 12.186], [7.566, 10.35, 11.437], [7.606, 7.355, 19.132], [-0.712, 7.178, 19.704], [2.406, 4.188, 15.451], [2.314, 1.78, 16.42], [10.196, 1.087, 17.762], [9.329, 3.86, 23.311], [4.7, 0.303, 15.938], [1.426, 3.257, 18.116], [1.867, 6.915, 16.312], [1.105, 4.57, 20.575], [5.975, -0.229, 18.277], [9.883, 6.962, 13.966], [3.593, 5.215, 17.698], [3.076, 5.592, 16.145]]}, "run_times": ["melt and quench of 2 cells with the learned potential PET-MAD, 64 runs (180 atoms): 3,535 to 6,091 s each on 4 vCPUs (AMD EPYC).", "r²SCAN relaxation, 128 runs (180 atoms): 208 to 1,401 s each on 16 vCPUs (AMD EPYC, Intel Xeon).", "HSE06 single point (180 atoms): 2,008 s on 16 vCPUs (AMD EPYC)."]}